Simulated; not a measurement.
{"fragment": "Mo(NH3)(CO)6", "formula": "MoC6H3NO6", "face": "β-Mo₂N(001)", "about": "Part of a network of reactions for the thermal atomic layer deposition of Mo2N on itself. The slab was cut from the crystal at rev-vdW-DF2's lattice (a = 4.244, c = 7.987 Å), and is 10.3 Å thick, with its lowest 67% of atoms held and Mo and N outermost. In rev-vdW-DF2 it had the lowest surface energy of 12 endings with the film's own formula, of 8 low-index faces that aren't polar, each in its smallest cell. In rev-vdW-DF2's tests of this slab with Cl, CO and an adatom, a finer k-mesh than the energies' moved an energy of adsorption by up to 0.03 eV (1.3%), a wider cell (where the site was the same) by 0.01 eV (0.4%), and more held layers by 0.01 eV (0.6%), where the percentages are of those energies' mean size. In rev-vdW-DF2 3.5% of the bulk crystal's phonon modes are imaginary, down to 125i cm⁻¹, so it may distort, though this slab didn't. By that functional's static energies this ending would take up more N wherever the film is stable, so a lone fragment here binds to a face that would probably be partly covered. Vibrations are taken on a rigid slab, so by the reduced mass the stretch of a bond to one of its N, other than H's, can be a quarter or more too low. The film is taken to be this form of the crystal, though it may grow in another, or be amorphous.", "method": "Plane-wave PAW DFT. rev-vdW-DF2 made the structures and vibrations, from starts that learned potentials proposed, and r²SCAN+rVV10, optB88-vdW and RPBE are single points on those structures. optB88-vdW is close kin to rev-vdW-DF2, so their agreement shows little, and RPBE has no dispersion, so it binds large fragments too weakly. A star marks what is adsorbed. Each fragment is alone in its cell on a clean face, where a film that grows is crowded and rough. Energies are electronic, with no zero-point energy unless they say so. The slab is Mo108N54, with its lowest 108 atoms held, in a cell of 1.62 nm² by 27.5 Å, with a dipole correction. Its k-mesh is 2×2 shifted for structures and 2×2 shifted for energies, which are extrapolated from a Gaussian smearing of 0.2 eV. Each energy had a search for lower electronic states. rev-vdW-DF2's also tested for a magnet, and the other methods have spin only where it found one. Free molecules and solids were relaxed in rev-vdW-DF2 too, in cells and meshes of their own, and each method has one cutoff for them and the slab. Atoms count as bonded within 1.22 times the sum of their covalent radii plus 0.1 Å, and hollows of different stacking aren't told apart. Wavenumbers are with the slab held still, so by the reduced mass the stretch of a bond to one of its atoms is too low, by up to about half where that atom is much the lighter.", "search": "The learned potential PET-MAD relaxed 112 starts, which were made by docking it at random sites. It then tried 96 changes to the lowest. Another learned potential relaxed 144 more starts. DFT relaxed 4 of the proposed structures.", "known_errors": ["Against 9 binding energies of H, O and small molecules on Ru, Rh and Ir, derived from measurements, the mean absolute error was 0.33 eV (29% of the mean size) in rev-vdW-DF2, 0.49 (43%) in r²SCAN+rVV10, 0.33 (29%) in optB88-vdW and 0.29 (25%) in RPBE. In rev-vdW-DF2, all of them were too strong. RPBE's error is mostly that of NH₃ and two alkanes, which it binds too weakly or not at all. In rev-vdW-DF2, 7 differences between them of over 0.2 eV (0.61 on average) were 25% off, and 100% had the right sign. So rev-vdW-DF2 missed our pass mark (0.2 eV and 25%, with differences under 50% off and 85% right in sign). Trends between faces are barely tested. No measured case had a halogen, a precursor or a large ligand, or was on Mo or a compound.", "In all 26 whole reactions that were checked against tabulated enthalpies (of metal halides, carbonyls and RuO₄), all four methods put the way from the gaseous precursor to the film too far uphill, by a mean 1.6 to 1.9 eV a molecule (47% to 57% of the mean size). Their spread doesn't show this error, and how it's shared among the steps is unknown.", "A random 75 early fragments were searched again, about three times as hard and from another seed. In rev-vdW-DF2 that found a state over 0.1 eV lower (3% of a mean formation energy) in 6 of them, by at most 0.8 eV. The larger ones among them had had about 50 to 65 starts on PET-MAD, where later ones have 112."], "first_starts_that_became_something_else_on_PET-MAD": {"Mo(NH3)(CO)5* + CO*": 45, "Mo(OCCO)(NH3)(CO)4*": 19, "Mo(NH3)(CO)4* + 2 CO*": 18, "Mo(CO)6* + NH3*": 5, "others": 12}, "formation_energy_eV": {"reaction": "Mo(solid) + 6 CH4(g) + 6 H2O(g) + NH3(g) → Mo(NH3)(CO)6* + 18 H2(g)", "rev-vdW-DF2": 8.57, "r²SCAN+rVV10": 9.71, "optB88-vdW": 8.0, "RPBE": 12.1, "range": "4.10 eV, 43% of their mean size (1.71 eV without RPBE)", "signs": "agree"}, "in_rev-vdW-DF2": {"bonded": "Mo to 1 Mo; C to 1 Mo and 1 N; O to 1 Mo; C to 2 Mo (×2); O to 2 Mo (×2)", "bonds_to_the_slab_Å": {"Mo1–Mo(s)": [2.98], "C6–N(s)": [1.45], "C6–Mo(s)": [2.56], "O7–Mo(s)": [2.12], "C10–Mo(s)": [2.1, 2.16], "O11–Mo(s)": [2.14, 2.33], "C12–Mo(s)": [2.1, 2.16], "O13–Mo(s)": [2.13, 2.33]}, "own_bonds_Å": {"Mo1–C2": 2.01, "C2–O3": 1.16, "Mo1–C4": 1.99, "C4–O5": 1.16, "Mo1–C6": 2.13, "C6–O7": 1.28, "Mo1–C8": 2.01, "C8–O9": 1.16, "Mo1–C10": 2.41, "C10–O11": 1.37, "Mo1–C12": 2.41, "C12–O13": 1.37, "Mo1–N14": 2.33}, "bader_charge_e": -2.12, "bader_charges_e": {"Mo1": 1.49, "C2": 0.84, "O3": -1.1, "C4": 0.88, "O5": -1.1, "C6": 0.77, "O7": -1.13, "C8": 0.84, "O9": -1.1, "C10": -0.21, "O11": -1.11, "C12": -0.21, "O13": -1.1, "N14": -1.03}, "work_function_eV": {"clean": 4.16, "with_it": 4.41}, "d_band_centre_of_the_bonded_atoms_when_clean_eV": -0.31, "largest_move_of_a_slab_atom_Å": 0.2, "wavenumbers_cm-1": "28 43 58 68 73 99 99 116 120 136 159 180 187 242 253 299 327 340 378 389 401 405 408 416 431 432 452 461 469 485 487 504 507 542 552 563 616 638 786 1006 1009 1191 1288 1589 1601 1938 1947 2001 3316 3403 3454", "poses_and_their_eV_above_it_on_the_structures_mesh": [["Mo to 1 Mo; C to 1 Mo and 1 N; O to 1 Mo; C to 2 Mo (×2); O to 2 Mo (×2)", 0.0], ["Mo to 1 Mo; C to 1 Mo and 1 N; O to 1 Mo; C to 2 Mo (×2); O to 2 Mo (×2)", 0.2]], "structure_Å": "Mo1 0.00 0.00 2.71; C2 1.71 -0.19 3.74; O3 2.69 -0.33 4.34; C4 0.02 1.54 3.96; O5 0.02 2.42 4.71; C6 0.00 1.76 1.50; O7 0.01 3.03 1.67; C8 -1.71 -0.15 3.74; O9 -2.69 -0.26 4.34; C10 -1.68 -0.57 1.08; O11 -2.61 -1.53 1.35; C12 1.69 -0.58 1.08; O13 2.62 -1.53 1.35; N14 -0.03 -2.30 3.08; H15 -0.86 -2.72 2.65; H16 0.79 -2.75 2.64; H17 -0.02 -2.55 4.07; Mo(s) 0.00 -0.83 -0.16; Mo(s) 0.00 3.48 -0.40; N(s) 0.00 1.38 0.10; Mo(s) -2.21 1.09 -0.19; Mo(s) -4.16 -0.91 -0.28; Mo(s) -2.15 -2.89 -0.23; Mo(s) 2.22 1.09 -0.19; Mo(s) 4.17 -0.91 -0.28; Mo(s) 2.16 -2.89 -0.23"}, "run_times": ["a search for a fragment's poses with the learned potential PET-MAD (179 atoms): 3,701 s on 16 vCPUs (AMD EPYC).", "relaxations with a learned potential, and not DFT (179 atoms): 51 s on one shared H100.", "rev-vdW-DF2 relaxation of a slab, 5 runs (162 to 179 atoms): 446 to 1,941 s each on 16 vCPUs (AMD EPYC, Intel Xeon).", "rev-vdW-DF2 single point on a slab, with a search for lower electronic states, 3 runs (162 to 179 atoms): 73 to 1,395 s each on 16 vCPUs (AMD EPYC, Intel Xeon).", "r²SCAN+rVV10 single point on a slab, with a search for lower electronic states, 2 runs (162 to 179 atoms): 229 to 922 s each on 16 vCPUs (AMD EPYC, Intel Xeon).", "optB88-vdW single point on a slab, with a search for lower electronic states, 2 runs (162 to 179 atoms): 88 to 296 s each on 16 vCPUs (Intel Xeon).", "RPBE single point on a slab, with a search for lower electronic states, 2 runs (162 to 179 atoms): 68 to 187 s each on 16 vCPUs (AMD EPYC).", "rev-vdW-DF2 force constants of an adsorbate by finite differences in the DFT code, 3 runs (179 atoms): 1,477 to 3,708 s each on 16 vCPUs (AMD EPYC, Intel Xeon)."]}